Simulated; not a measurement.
{"formula": "Bi2Te2S", "space_group": "R-3m", "property": "a calculation that gave no result", "of": {"calculation": "the electrons' response", "settings": {"functional": "hse06"}}, "method": {"name": "the electrons' response in HSE06, for the crystal as relaxed in r²SCAN+rVV10", "program": "dft"}, "notes": ["The remaining notes are on the crystal's structure and ground state.", "The ground state's two gaps alone don't show whether spin–orbit coupling has inverted the bands.", "Without spin–orbit coupling, the gap in r²SCAN+rVV10 of a compound of Pb, Bi or Po can be far wider than the real one, as it is in PbTe and Bi₂Te₃.", "With spin–orbit coupling a gap in r²SCAN+rVV10 is usually too narrow, unless the bands are inverted, so it needn't be nearer the real one than the gap without."], "caution": "The crystal's structure or ground state is in some doubt; see the notes after the results.", "structure": {"cell": {"a": 4.256, "c": 30.54}, "sites": [["Bi", "6c", 0, 0, 0.3901], ["Te", "6c", 0, 0, 0.2185], ["S", "3a", 0, 0, 0]], "relaxed_in": "r²SCAN+rVV10", "starting_structure": "a measured one from the Crystallography Open Database"}, "ground_state": {"method": "r²SCAN+rVV10", "program": "dft", "energy_above_hull_meV_per_atom": 0, "magnetic_order": "none"}, "notes_on_the_results": {"notes": ["It was stopped before it finished.", "The remaining notes are on the crystal's structure and ground state.", "Learned potentials relaxed some other structures of this formula and put them higher, and DFT didn't calculate them, so one may still be lower."]}, "run_times": {"this_calculation": ["HSE06 single point (5 atoms, 50 k-points): 33 s on 16 vCPUs (AMD EPYC).", "HSE06 DFPT permittivity and Born charges with their ground state (5 atoms, 50 k-points): 5.4 min on 16 vCPUs (AMD EPYC).", "HSE06 DFPT permittivity and Born charges with their ground state, unfinished (5 atoms, 256 k-points): 5.0 h on 16 vCPUs (AMD EPYC).", "Together these used 82 vCPU-hours."]}}